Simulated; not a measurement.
{"formula": "Ta", "space_group": "P-42_1m", "property": "surface energy and work function", "of": {"face": "(0 0 1)", "termination": "half a plane of Ta, with 11 Ta at 1.33 Å beneath it as cut"}, "method": {"name": "r²SCAN on a slab", "program": "dft", "known_error": "In our r²SCAN tests, work functions were 0.2 eV too low on average and up to 0.7 (37 faces of 16 crystals), and five elements' mean surface energies within 21% of measurement; compounds' are untested."}, "notes": ["The surface stress is rough: in our test on one face of a metal, it went from 0.8 to 1.9 N/m with the mesh and the thickness.", "The cut leaves half of one plane on each side, and a face that ends in a whole plane can have very different values.", "The cut breaks 53.7 Ta–Ta (2.64 to 3.31 Å) bonds per nm², for the two new faces together.", "The slab is bare and stoichiometric. A learned potential (PET-OMat) chose its cut and starting positions, from which r²SCAN relaxed it. A reconstruction may have been missed, and no other thickness was tried.", "The values leave out spin–orbit coupling."], "values": {"surface_energy_J_per_m2": 2.76, "work_function_eV": 3.92, "tensile_surface_stress_averaged_over_directions_N_per_m": 3.0, "outer_atoms_move_out_from_slab_middle_A": {"Ta": -0.14}}, "measured": ["Measured on Ta (bcc, Im-3m): mean surface energy 2.9 J/m² (value for 0 K).", "Measured on Ta (Im-3m): mean surface energy 2.5 J/m² (at the melting point).", "Measured on Ta (bcc, Im-3m): mean surface energy 2.8 J/m².", "Measured on Ta (Im-3m): work function 4.15 eV (single crystal, (001) face)."], "structure": {"cell": {"a": 10.212, "c": 5.303}, "sites": [["Ta", "2c", 0, 0.5, 0.2526], ["Ta", "4e", 0.1051, 0.6051, 0.7532], ["Ta", "4e", 0.3187, 0.8187, 0.0003], ["Ta", "4e", 0.3188, 0.8188, 0.4987], ["Ta", "8f", 0.0345, 0.8717, 0.7524], ["Ta", "8f", 0.0674, 0.7607, 0.2523]], "relaxed_in": "r²SCAN", "starting_structure": "a measured one from the Crystallography Open Database", "slab": {"atoms": 60, "thickness_A": 10.6, "surface_cell": {"a": 10.21, "b": 10.21, "gamma": 90.0}}}, "ground_state": {"method": "r²SCAN", "program": "dft", "energy_above_hull_meV_per_atom": 0, "magnetic_order": "none"}, "notes_on_the_results": {"notes": ["Another cut of this face gives 2.9 J/m², as the mean of its two sides.", "The remaining notes are on the crystal's structure and ground state.", "The crystal's structure is within 0.1 Å of space group P4_2/mnm."]}, "run_times": {"this_property": ["The learned potential PET-OMat, first guess at the structure, which DFT may not use (30 atoms): 11 s on 4 vCPUs (AMD EPYC).", "The learned potential PET-OMat, screening and relaxations of candidate slabs, 4 runs: from 36 s (at most 112 atoms, 1 face) to 1.9 min (at most 112 atoms, 8 faces) on 16 vCPUs (Intel Xeon), summing to 5.0 min.", "r²SCAN relaxation in a fixed cell, 4 runs (60 atoms, cell with vacuum): from 82 s (16 k-points, 7 steps) to 3.4 min (28 k-points, 7 steps) on 16 vCPUs (AMD EPYC), summing to 9.0 min.", "r²SCAN single point, 7 runs: from 62 s (60 atoms, 36 k-points, cell with vacuum) to 2.9 min (60 atoms, 66 k-points, cell with vacuum) on 16 vCPUs (AMD EPYC), summing to 12 min.", "Together these used 6.8 vCPU-hours.", "These runs were for 4 cuts of its faces together."]}}